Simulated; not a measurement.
{"property": "formation energy and charge levels of a defect in a 2D semiconductor or insulator", "host": "monolayer SnS₂ (1T)", "formula": "SnS2", "defect": "the atoms of O₂ on a site of S", "symbol": "O₂_S", "series": ["Groups on a site of S, in monolayer SnS₂, with what is put in changing", "Monolayers with O₂ on the site of an anion, with the host changing"], "method": "Plane-wave PAW DFT in our DFT code, on a free-standing monolayer that repeats only in its plane, with no symmetry and no vibrations. r²SCAN+rVV10 made 105 rough relaxations in a cell of 36 sites at one k-point, from different sites, remade bonds, random moves and net spins, and from the lowest neutral shapes among 120 relaxations in the learned potential PET-MAD and in another. r²SCAN+rVV10 relaxed the lowest few at each charge in the main cell of 108 sites at Γ, and HSE06, which has no dispersion here, relaxed the lowest few of those, and each charge's shape at the next. r²SCAN+rVV10 also tried HSE06's lowest. rev-vdW-DF2 relaxed only r²SCAN+rVV10's lowest, or failing that HSE06's. Each of these three functionals has its own lattice, which is held. Forces were brought under 0.025 eV/Å. The charges from −2 to +2 were tried. The screened hybrid is a single point on HSE06's structure. It is r²SCAN with a share of exact exchange that follows the sheet's calculated screening, from 13% at short range to 100% at long range. Spin–orbit coupling is only in the values that name it, which are single points with any moment along the normal. Each listed charge's lowest state in the main cell was tested by our DFT code's search for lower electronic states. A charged cell is corrected to a lone defect by our own form of the dielectric-slab correction (after Komsa and others, Phys. Rev. X 4, 031044), with r²SCAN+rVV10's static polarisabilities and the far atoms' potentials.", "lab_check_and_known_error": "This kind missed its lab check for levels, sites and ionisation energies, and passed it for the type of doping. The levels were measured by tunnelling in Mo and W dichalcogenides on substrates, while these sheets are free, and are themselves uncertain by 0.1 to 0.35 eV. With spin–orbit shifts added, HSE06's one-electron levels missed 21 measured depths by 0.30 eV on average (14% of the gap, against a mark of 10%), mostly by being shallower, and ordered 87% of clearly different pairs rightly. Its charge transition levels missed 12 by 0.29 eV (15%), the screened hybrid's by 0.27 (14%), and both ordered only 55% rightly. HSE06 had the measured type of doping in 24 of 26 cases, and the site, shape or spin in 10 of 14, some of them measured on thicker crystals, and two hosts' ionisation energies missed by 3% on average. Before doubtful measurements were set aside those were 25 of 29, 10 of 15 and, for three hosts, 6%. No formation energy was checked against a measurement. In r²SCAN+rVV10, and mostly in Mo and W dichalcogenides, a cell about twice as large moved formation energies and levels by 0.02 eV on average (under 1% of the mean energy or gap), though a shallow carrier's can move by 0.2. In that functional VASP repeated 49 formation energies to 0.02 eV on average (0.7% of their mean size), and 99 levels to under 0.01 eV (0.3% of the gap). In 59 cases from across this kind, a search with three times the starts found an HSE06 state that was over 0.1 eV lower (4% of a typical gap) at 10 of 195 charges, by up to 0.85 eV, though at none in a Mo or W dichalcogenide.", "definitions": "A defect counts as named while its guests stay near their sites and no other atom leaves its own by most of a bond. Other defects of the same atoms, such as swaps, weren't searched in full. Charge transition levels are thermodynamic, between the lowest shapes and spins found at each charge, and include the weakly screened energy of charging a sheet in vacuum. Of the band gaps, only the screened hybrid's and G₀W₀'s have that energy too, so a level just beyond another method's edge (a negative depth) can be inside a free sheet's gap. The screened hybrid's depths can be a few tenths of an eV too large, as its gap is mostly wider than G₀W₀'s and lacks spin–orbit coupling. A substrate or a dielectric would narrow the gap, and make donors and acceptors shallower. A carrier spreads over the cell if its mean weight on the outer half of the atoms is over 60% of that on all. A charge that is only such a carrier isn't counted, and a method that doesn't hold a charge has no value for its levels. A defect that is positive at mid-gap acts as a donor, and one that is negative as an acceptor, while a neutral one may still be a deep trap. There two charges are given where a level lies within 0.1 eV, and a neutral defect's spread carrier counts as given up. The screening length is 2π times the in-plane polarisability. One-electron levels are Kohn–Sham eigenvalues above that method's valence band, aligned by the far atoms with no charge correction. They're among the ten bands on either side of the last filled one, less those that spread over the cell. Without spin or spin–orbit coupling each holds two electrons. HSE06's solid reservoirs have r²SCAN+rVV10's cells, which are scaled to its own minimum unless they hold layers, chains or molecules. In a limit that is rich in one of the host's elements, the monolayer sets the other's, and no further compound is considered. A method in which the monolayer is unstable against its elements has no such limits. Heights count from the bent sheet, and nearest atoms are in Å from the defect's middle, with z along the normal. Moments are Hirshfeld's. A small v is a vacancy.", "notes": ["O₂_S(+1) is counted, in r²SCAN+rVV10 and the runs that start from it, with another shape. There: One O lies 1.13 Å from the sheet's middle plane, with 1 S at 1.58 Å and 2 Sn at 2.31 and 2.42 Å. One O lies 0.83 Å inwards and 0.06 Å sideways from a site of S, with 3 Sn at 2.12 and 2.16 (×2) Å. Of the host's atoms, these have drawn apart: S–Sn from 2.57 to 3.37 Å and S–Sn from 2.57 to 3.43 Å. The sheet bends by 0.2 Å across the cell.", "At the charge -1, r²SCAN+rVV10 didn't hold a further electron at the defect.", "At the charge -2, r²SCAN+rVV10 didn't hold a further electron at the defect."], "host_values": {"lattice_constants_Å": {"HSE06": [3.66], "r²SCAN+rVV10": [3.655], "rev-vdW-DF2": [3.683]}, "bonds_in_HSE06_Å": {"Sn–S": [2.56]}, "band_gap_eV": {"HSE06": 2.52, "screened hybrid": 3.58, "r²SCAN+rVV10": 1.95, "rev-vdW-DF2": 1.48, "r²SCAN+rVV10 with spin–orbit coupling": 1.96, "G₀W₀ from r²SCAN, on HSE06's structure": 3.38}, "valence_band_from_the_vacuum_eV": {"HSE06": -7.44, "screened hybrid": -8.03, "r²SCAN+rVV10": -7.11, "rev-vdW-DF2": -6.95, "r²SCAN+rVV10 with spin–orbit coupling": -7.11}, "static_screening_length_in_r²SCAN+rVV10_Å": 46.2, "carriers_trapped_by_the_perfect_sheet": {"about": "In the same cells and methods, the sheet with no defect was searched for a pair of holes or of electrons that traps itself, from joined atoms and broken bonds, and in HSE06 for a single carrier, from a few distortions. A positive depth means that they are lower trapped than in the band, and a negative one that the state is metastable. No barrier to trapping was calculated, and none of this was checked against a measurement.", "states": [{"carriers": "two holes", "structure_in_HSE06": "Of the host's atoms, these have drawn together: S–S from 3.66 to 2.11 Å. Of the host's atoms, these have drawn apart: S–Sn from 2.56 to 3.73 Å and S–Sn from 2.56 to 3.74 Å. The sheet bends by 0.2 Å across the cell.", "transition": "(+2/0)", "above_the_valence_band_eV": {"HSE06": 0.08, "screened hybrid": 0.51, "r²SCAN+rVV10": -0.37}}]}, "formation_energy_eV_per_formula_unit": {"HSE06": -1.36, "r²SCAN+rVV10": -1.38, "rev-vdW-DF2": -1.11}}, "formation_energy_when_neutral_eV": {"from O₂ gas and α-S": {"HSE06": -2.02, "r²SCAN+rVV10": -2.45, "rev-vdW-DF2": -2.52}, "on the two limits": "They are lower bounds, since a guest's own compounds with the host's elements may form first, which can raise them by several eV.", "Sn-rich, with O from O₂ gas": {"HSE06": -2.7, "r²SCAN+rVV10": -3.14, "rev-vdW-DF2": -3.07}, "S-rich, with O from O₂ gas": {"HSE06": -2.02, "r²SCAN+rVV10": -2.45, "rev-vdW-DF2": -2.52}}, "charge_with_the_Fermi_level_at_mid_gap": {"HSE06": "0", "screened hybrid": "0", "r²SCAN+rVV10": "0", "rev-vdW-DF2": "0"}, "charges_stable_within_the_gap": {"HSE06": [2, 0], "screened hybrid": [2, 0]}, "charge_transition_levels": [{"transition": "(+2/+1)", "from_the_vacuum_eV": {"HSE06": -6.66, "screened hybrid": -6.86, "r²SCAN+rVV10": -6.92, "rev-vdW-DF2": -6.84, "r²SCAN+rVV10 with spin–orbit coupling": -6.91}, "above_the_valence_band_eV": {"HSE06": 0.78, "screened hybrid": 1.16, "r²SCAN+rVV10": 0.19, "rev-vdW-DF2": 0.1, "r²SCAN+rVV10 with spin–orbit coupling": 0.2}, "below_the_conduction_band_eV": {"HSE06": 1.74, "screened hybrid": 2.42, "r²SCAN+rVV10": 1.76, "rev-vdW-DF2": 1.38, "r²SCAN+rVV10 with spin–orbit coupling": 1.76}, "notes_on_the_results": {"caution": ["At the charge +1, r²SCAN+rVV10 has another shape or spin than HSE06, and rev-vdW-DF2 starts from that. In HSE06 the charge +1 is never the lowest (negative U)."]}}, {"transition": "(+1/0)", "from_the_vacuum_eV": {"HSE06": -7.08, "screened hybrid": -7.16, "r²SCAN+rVV10": -7.09, "rev-vdW-DF2": -7.05, "r²SCAN+rVV10 with spin–orbit coupling": -7.09}, "above_the_valence_band_eV": {"HSE06": 0.36, "screened hybrid": 0.86, "r²SCAN+rVV10": 0.02, "rev-vdW-DF2": -0.1, "r²SCAN+rVV10 with spin–orbit coupling": 0.02}, "below_the_conduction_band_eV": {"HSE06": 2.17, "screened hybrid": 2.72, "r²SCAN+rVV10": 1.93, "rev-vdW-DF2": 1.59, "r²SCAN+rVV10 with spin–orbit coupling": 1.94}, "notes_on_the_results": {"caution": ["At the charge +1, r²SCAN+rVV10 has another shape or spin than HSE06, and rev-vdW-DF2 starts from that. In HSE06 the charge +1 is never the lowest (negative U)."]}}, {"transition": "(+2/0)", "from_the_vacuum_eV": {"HSE06": -6.87, "screened hybrid": -7.01, "r²SCAN+rVV10": -7.01, "rev-vdW-DF2": -6.95, "r²SCAN+rVV10 with spin–orbit coupling": -7.0}, "above_the_valence_band_eV": {"HSE06": 0.57, "screened hybrid": 1.01, "r²SCAN+rVV10": 0.11, "rev-vdW-DF2": 0.0, "r²SCAN+rVV10 with spin–orbit coupling": 0.11}, "below_the_conduction_band_eV": {"HSE06": 1.95, "screened hybrid": 2.57, "r²SCAN+rVV10": 1.85, "rev-vdW-DF2": 1.49, "r²SCAN+rVV10 with spin–orbit coupling": 1.85}}], "agreement_of_the_methods": "HSE06, r²SCAN+rVV10 and rev-vdW-DF2 agree on the sign of the formation energy from the elements, and span 0.50 eV, or 20% of the largest. HSE06, screened hybrid, r²SCAN+rVV10 and rev-vdW-DF2 agree on its charge at mid-gap. From the vacuum, the 4 functionals' (+2/+1) levels span 0.26 eV, or 10% of HSE06's gap. From the vacuum, the 4 functionals' (+1/0) levels span 0.11 eV, or 4% of HSE06's gap. From the vacuum, the 4 functionals' (+2/0) levels span 0.14 eV, or 6% of HSE06's gap.", "states": [{"charge": 2, "method": "HSE06", "net_spin_μB": 0, "structure": "One S lies 0.51 Å outwards and 1.39 Å sideways from a site of S, with 1 O at 1.54 Å, 1 S at 2.04 Å and 1 Sn at 2.56 Å. From it, that site's other neighbours are 2 Sn at 3.34 and 4.22 Å. One S lies 0.65 Å outwards and 0.83 Å sideways from a site of S, with 1 S at 2.04 Å and 1 Sn at 2.55 Å. From it, that site's other neighbours are 2 Sn at 3.43 and 3.80 Å. One O lies 0.25 Å outwards and 1.08 Å sideways from a site of S, with 1 S at 1.54 Å and 1 Sn at 2.13 Å. One O lies 0.70 Å inwards and 0.22 Å sideways from a site of S, with 3 Sn at 2.10 (×2) and 2.13 Å.", "Bader_charges_e": ["S +0.79", "S -0.39", "O -1.29", "O -1.27"], "one_electron_levels_in_the_gap_eV": {"HSE06": ["0.03: filled, 86% on S, 9% on Sn, 5% on O"], "r²SCAN+rVV10 with spin–orbit coupling": ["0.02 (×2): filled"]}, "charge_correction_eV": 2.38, "nearest_atoms": ["S 1.00 -0.93 1.89", "S 1.25 1.08 2.06", "O -0.48 -1.31 1.64", "O -1.78 1.16 0.71", "Sn -1.76 -0.82 0.01", "Sn -3.43 2.14 -0.16", "Sn 0.01 2.12 0.08", "Sn 2.19 -1.16 -0.37", "Sn 4.08 2.27 -0.18", "Sn 0.21 -4.47 -0.27", "S -3.45 -2.00 1.44", "S -1.55 3.24 -1.53", "S -3.49 -0.01 -1.59", "S 0.21 0.02 -1.38", "S 3.95 -2.10 1.28", "S 0.16 4.23 1.49", "S 2.03 3.08 -1.30", "S -1.51 -3.06 -1.33", "S -5.20 1.09 1.35", "S -3.41 4.18 1.38", "S 2.01 -5.17 1.32", "S 5.65 1.07 1.35", "S -1.52 -5.25 1.41", "S 3.92 4.18 1.46", "S 3.90 0.09 -1.55", "S 2.04 -3.24 -1.61"], "next_states_found": [{"higher_by_eV": {"HSE06": 0.3}, "net_spin_μB": 0, "structure": "One S lies 0.46 Å outwards and 1.15 Å sideways from a site of S, with 1 S at 2.05 Å and 2 Sn at 2.72 and 2.90 Å. From it, that site's other neighbours are 1 Sn at 4.03 Å. One O lies 1.10 Å from the sheet's middle plane, with 1 S at 1.60 Å and 2 Sn at 2.26 and 2.31 Å. One O lies 0.79 Å inwards and 0.05 Å sideways from a site of S, with 3 Sn at 2.10 and 2.16 (×2) Å. Those two sites are 6.34 Å apart, in one plane of atoms. Of the host's atoms, these have drawn apart: S–Sn from 2.56 to 3.08 Å and S–Sn from 2.56 to 3.65 Å. The sheet bends by 0.3 Å across the cell."}, {"higher_by_eV": {"HSE06": 0.42}, "net_spin_μB": 0, "structure": "One S lies 0.70 Å outwards and 0.80 Å sideways from a site of S, with 1 S at 2.06 Å and 1 Sn at 2.60 Å. From it, that site's other neighbours are 2 Sn at 3.30 and 3.90 Å. One S lies 0.45 Å outwards and 1.10 Å sideways from a site of S, with 1 O at 1.55 Å, 1 S at 2.06 Å and 1 Sn at 2.54 Å. From it, that site's other neighbours are 2 Sn at 3.35 and 3.92 Å. One O lies 0.18 Å outwards and 0.88 Å sideways from a site of S, with 1 S at 1.55 Å and 1 Sn at 2.15 Å. One O lies 0.71 Å inwards and 0.08 Å sideways from a site of S, with 3 Sn at 2.09, 2.15 and 2.18 Å. The sheet bends by 0.3 Å across the cell."}]}, {"charge": 1, "method": "HSE06", "net_spin_μB": 1, "structure": "One O lies 0.08 Å beyond the sheet's outer plane of atoms, with 1 S at 1.54 Å and 1 Sn at 2.19 Å. One O lies 0.79 Å inwards and 0.08 Å sideways from a site of S, with 3 Sn at 2.10, 2.14 and 2.16 Å. Of the host's atoms, these have drawn apart: S–Sn from 2.56 to 3.41 Å and S–Sn from 2.56 to 3.47 Å. The sheet bends by 0.2 Å across the cell.", "largest_moments_μB": ["S 0.60", "O 0.28"], "Bader_charges_e": ["O -1.22", "O -1.27"], "one_electron_levels_in_the_gap_eV": {"HSE06": ["1.88: down, empty, 70% on S, 23% on O, 7% on Sn"], "r²SCAN+rVV10 with spin–orbit coupling": ["0.61: empty"]}, "charge_correction_eV": 0.61, "nearest_atoms": ["O -0.66 -1.18 1.48", "O 0.66 1.18 0.54", "S -1.32 -2.48 1.99", "Sn 0.74 -0.81 -0.15", "Sn 2.39 2.17 -0.24", "Sn -1.11 2.14 -0.23", "S 0.62 3.29 -1.69", "S -1.20 -0.01 -1.62", "S 2.54 0.03 -1.66", "S 2.42 -1.91 1.41", "S -2.95 1.03 1.20", "Sn -3.24 -0.88 -0.41", "Sn -1.20 -4.28 0.10", "S -1.16 4.17 1.30", "S 4.17 1.14 1.32", "S 2.39 4.20 1.30", "S 0.54 -3.08 -1.28"], "next_states_found": [{"higher_by_eV": {"HSE06": 0.09}, "net_spin_μB": 1, "structure": "One O lies 0.29 Å beyond the sheet's outer plane of atoms, with 1 S at 1.54 Å and 1 Sn at 2.16 Å. One O lies 0.74 Å inwards and 0.13 Å sideways from a site of S, with 3 Sn at 2.10, 2.14 and 2.16 Å. Of the host's atoms, these have drawn apart: S–Sn from 2.56 to 3.32 Å."}, {"higher_by_eV": {"HSE06": 0.43}, "net_spin_μB": 1, "structure": "One S lies 0.43 Å outwards and 1.37 Å sideways from a site of S, with 1 O at 1.54 Å, 1 S at 2.05 Å and 1 Sn at 2.57 Å. From it, that site's other neighbours are 2 Sn at 3.35 and 3.82 Å. One O lies 0.21 Å outwards and 1.15 Å sideways from a site of S, with 1 S at 1.54 Å and 1 Sn at 2.14 Å. One O lies 0.75 Å inwards and 0.21 Å sideways from a site of S, with 3 Sn at 2.12 Å. Those two sites are 3.66 Å apart, in one plane of atoms. Of the host's atoms, these have drawn apart: S–Sn from 2.56 to 3.42 Å and S–Sn from 2.56 to 3.66 Å. The sheet bends by 0.2 Å across the cell."}]}, {"charge": 0, "method": "HSE06", "net_spin_μB": 0, "structure": "One O lies 0.21 Å beyond the sheet's outer plane of atoms, with 1 S at 1.58 Å and 1 Sn at 2.07 Å. One O lies 0.74 Å inwards and 0.16 Å sideways from a site of S, with 3 Sn at 2.12 (×2) and 2.16 Å. Of the host's atoms, these have drawn apart: S–Sn from 2.56 to 3.24 Å.", "Bader_charges_e": ["O -1.25", "O -1.27"], "one_electron_levels_in_the_gap_eV": {"HSE06": ["0.02: filled, 85% on S, 8% on O, 7% on Sn", "0.17: filled, 79% on S, 12% on O, 9% on Sn"], "r²SCAN+rVV10 with spin–orbit coupling": ["0.05 (×2): filled", "0.21 (×2): filled"]}, "nearest_atoms": ["O -0.52 -1.25 1.69", "O 0.52 1.25 0.67", "S -1.81 -2.16 1.69", "Sn 0.58 -0.76 0.01", "Sn 2.21 2.21 -0.18", "Sn -1.30 2.14 -0.06", "S 2.37 -1.90 1.45", "S 0.39 3.30 -1.60", "S -1.42 -0.03 -1.38", "S 2.32 0.07 -1.59", "Sn -3.34 -1.00 0.01", "Sn -1.46 -4.17 0.08", "S 2.22 4.25 1.34", "S 0.36 -3.01 -1.25", "S -1.34 4.23 1.40", "S -3.15 1.13 1.44", "S 4.02 1.18 1.33"], "next_states_found": [{"higher_by_eV": {"HSE06": 0.17}, "net_spin_μB": 0, "structure": "One O lies 0.94 Å from the sheet's middle plane, with 1 S at 1.65 Å and 2 Sn at 2.17 and 2.22 Å. One O lies 0.82 Å inwards and 0.08 Å sideways from a site of S, with 3 Sn at 2.13 Å. Of the host's atoms, these have drawn apart: S–Sn from 2.56 to 3.31 Å and S–Sn from 2.56 to 3.32 Å. The sheet bends by 0.3 Å across the cell."}]}], "lowest_neutral_shapes_of_the_search": [{"method": "r²SCAN+rVV10, roughly, in the small cell", "above_the_lowest_eV": 0.0, "net_spin_μB": 0, "structure": "One O lies 0.22 Å beyond the sheet's outer plane of atoms, with 1 S at 1.59 Å and 1 Sn at 2.08 Å. One O lies 0.74 Å inwards and 0.15 Å sideways from a site of S, with 3 Sn at 2.12 (×2) and 2.16 Å. Of the host's atoms, these have drawn apart: S–Sn from 2.57 to 3.24 Å."}, {"method": "r²SCAN+rVV10, roughly, in the small cell", "above_the_lowest_eV": 0.2, "net_spin_μB": 0, "structure": "One O lies 0.94 Å from the sheet's middle plane, with 1 S at 1.66 Å and 2 Sn at 2.17 and 2.23 Å. One O lies 0.81 Å inwards and 0.07 Å sideways from a site of S, with 3 Sn at 2.13 (×2) and 2.16 Å. Of the host's atoms, these have drawn apart: S–Sn from 2.57 to 3.31 Å and S–Sn from 2.57 to 3.32 Å. The sheet bends by 0.2 Å across the cell."}, {"method": "r²SCAN+rVV10, roughly, in the small cell", "above_the_lowest_eV": 0.39, "net_spin_μB": 0, "structure": "One O lies 0.61 Å inwards and 0.12 Å sideways from a site of S, with 3 Sn at 2.13 and 2.17 (×2) Å. One O lies 1.15 Å from the sheet's middle plane, with 1 S at 1.66 Å and 2 Sn at 2.18 Å. Of the host's atoms, these have drawn apart: S–Sn from 2.57 to 3.34 Å (×2)."}, {"method": "r²SCAN+rVV10, roughly, in the small cell", "above_the_lowest_eV": 0.39, "net_spin_μB": 0, "structure": "One O lies 0.84 Å inwards and 0.09 Å sideways from a site of S, with 3 Sn at 2.12 and 2.17 (×2) Å. One O lies 1.00 Å from the sheet's middle plane, with 1 S at 1.67 Å and 2 Sn at 2.17 and 2.20 Å. Of the host's atoms, these have drawn apart: S–Sn from 2.57 to 3.29 Å and S–Sn from 2.57 to 3.32 Å. The sheet bends by 0.1 Å across the cell."}], "run_times": ["r²SCAN+rVV10 single point in our DFT code (36 atoms): 12 s on 4 vCPUs (AMD EPYC).", "r²SCAN+rVV10 rough relaxations of the search, up to eight in turn, in our DFT code, 15 runs (37 atoms): 136 to 975 s each on 4 vCPUs (AMD EPYC, Intel Xeon).", "relaxations with a learned potential, and not DFT (37 atoms): 6 s on one shared H100.", "relaxations with the learned potential PET-MAD, and not DFT (37 atoms): 113 s on 16 vCPUs (AMD EPYC).", "r²SCAN+rVV10 single point in our DFT code, 5 runs (108 to 109 atoms): 35 to 154 s each on 16 vCPUs (AMD EPYC).", "r²SCAN+rVV10 relaxation in our DFT code, 12 runs (109 atoms): 95 to 266 s each on 16 vCPUs (AMD EPYC, AMD EPYC 9755, Intel Xeon).", "HSE06 single point in our DFT code (108 atoms): 15 s on one H200.", "HSE06 relaxation in our DFT code, 2 runs (109 atoms): 334 to 1,925 s each on 16 vCPUs (AMD EPYC).", "HSE06 relaxation in our DFT code, 9 runs (109 atoms): 17 to 39 s each on one H200.", "HSE06 search for a lower electronic state in our DFT code, 2 runs (109 atoms): 1,121 to 2,456 s each on 16 vCPUs (AMD EPYC, Intel Xeon).", "r²SCAN+rVV10 search for a lower electronic state in our DFT code, 4 runs (109 atoms): 167 to 382 s each on 16 vCPUs (AMD EPYC).", "screened hybrid single point in our DFT code (108 atoms): 28 s on one H200.", "screened hybrid single point with a search for a lower electronic state in our DFT code (109 atoms): 907 s on 32 vCPUs (AMD EPYC).", "rev-vdW-DF2 single point in our DFT code (108 atoms): 37 s on 16 vCPUs (AMD EPYC).", "rev-vdW-DF2 relaxation with a search for a lower electronic state in our DFT code, 3 runs (109 atoms): 100 to 305 s each on 16 vCPUs (AMD EPYC).", "r²SCAN+rVV10 spin–orbit single point in our DFT code (108 atoms): 14 s on one H200.", "r²SCAN+rVV10 spin–orbit single point with a search for a lower electronic state in our DFT code (109 atoms): 272 s on 32 vCPUs (Intel Xeon).", "HSE06 search for a lower electronic state in our DFT code, 2 runs (109 atoms): 41 s each on one H200.", "screened hybrid single point with a search for a lower electronic state in our DFT code, 2 runs (109 atoms): 51 to 108 s each on one H200.", "r²SCAN+rVV10 spin–orbit single point with a search for a lower electronic state in our DFT code, 2 runs (109 atoms): 17 to 29 s each on one H200."]}